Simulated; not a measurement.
{"formula": "ZnTi0.75Ge0.25O3", "space_group": "R-3", "property": "random alloy", "of": {"alloy": "ZnTi1-xGexO3", "x": 0.25}, "method": {"name": "r²SCAN on a special quasirandom cell of 120 atoms, at 0 K and without the entropy of mixing; the gap is HSE06's without spin–orbit coupling, self-consistent on one k-point, plus what a dense mesh adds in the end members, and with degenerate band edges averaged", "program": "The DFT code, and icet 4.0 for the arrangement"}, "notes": ["In our tests two codes' mixing energies differed by up to 1.3 meV per atom, which here would be 0.03 eV in the interaction parameter.", "The distances are means over each shared site's 6 nearest atoms.", "The formation energy is relative to hcp Zn, ω-Ti (lower in r²SCAN than its usual form), diamond Ge and O₂ molecules.", "Coordinates of k are in the reciprocal axes of the conventional cell."], "caution": "Some of these results are doubtful; see the notes after them.", "structure": {"cell": {"a": 5.05, "c": 13.846}, "sites": [["Zn", "6c", 0, 0, 0.1376], [{"Ti": 0.75, "Ge": 0.25}, "6c", 0, 0, 0.3518], ["O", "18f", 0.0168, 0.3725, 0.9216]], "relaxed_in": "r²SCAN", "starting_structure": "one between the relaxed ZnTiO3 and ZnGeO3, both begun in the structure of ZnTiO3, which is a calculated one from the Materials Project"}, "values": {"band_gap_eV": 4.77, "band_gap_with_spin_orbit_eV": 4.77, "gap_type": null, "bowing_at_this_x_eV": null, "end_members_gaps_in_this_structure_eV": {"ZnTiO3": 4.77, "ZnGeO3": 4.42}, "mixing_energy_meV_per_atom": 11.3, "interaction_parameter_eV_per_shared_site": 0.302, "formation_energy_eV_per_atom": -2.419, "density_g_per_cm3": 5.46, "volume_Å3_per_atom": 10.19, "volume_above_vegards_law_percent": 0.0, "mean_nearest_neighbour_distances_Å": {"Ti–O": 1.97, "Ge–O": 1.91}}, "ground_state": {"method": "r²SCAN", "program": "dft", "energy_above_hull_meV_per_atom": 29}, "notes_on_the_results": {"notes": ["The conduction bottom has only 32% of its weight near k = (0.09, 0.39, 0.33), unlike an end member's, so the gap counts as neither direct nor indirect. It may be narrower in a larger cell.", "The bowing has no value, since a band edge is unlike the end members'. Taken as they stand, the gaps would give 4.03 eV.", "That figure is of the gap from near k = (0.52, −0.42, 0.21) to near k = (0.09, 0.39, 0.33), which is 4.77 eV in ZnTiO3 and 7.80 in ZnGeO3.", "Among measured and predicted phases the hull is of Zn2Ti3O8 (P4_332) and Zn2GeO4 (P4_122), and lies 18 meV per atom below the end members in this structure, from which the mixing energy is taken.", "The structure is the supercell's average, in ZnTiO3's symmetry, and the atoms lie up to 0.08 Å from its sites. A learned potential took the relaxation's first steps, and DFT finished it.", "The Zn₂GeO₄ on the hull lies 8 meV per atom below a measured form, which is in space group R-3 (COD 9014631)."], "on_the_method": {"known_error": "In our tests on 35 oxides of early transition metals to which it gave over 4 eV, HSE06's gap was always wider than the measured one, mostly an edge of absorption, by 1.0 eV on average."}}, "run_times": {"this_property": ["r²SCAN single point, 2 runs (10 atoms): 6 s (432 k-points) and 9 s (98 k-points, spin-polarised) on 4 vCPUs (Intel Xeon).", "r²SCAN relaxation (10 atoms, 98 k-points, 5 steps): 7 s on 4 vCPUs (Intel Xeon 6975P-C).", "r²SCAN single point with band energies, 3 runs (10 atoms, 98 k-points): from 5 s (bands at 30 k-points) to 11 s (bands at 31 k-points) on 4 vCPUs (Intel Xeon), summing to 23 s.", "The learned potential PET-MAD, first guess at the structure, which DFT may not use (10 atoms): 11 s on 4 vCPUs (AMD EPYC).", "r²SCAN single point, 5 runs (10 atoms): from 8 s (98 k-points, spin-polarised) to 10 s (96 k-points) on 4 vCPUs (AMD EPYC), summing to 46 s.", "r²SCAN relaxation, 3 runs (10 atoms): from 7 s (4×4×4 k-mesh, 2 steps) to 10 s (98 k-points, 6 steps) on 4 vCPUs (AMD EPYC), summing to 27 s.", "r²SCAN relaxation (120 atoms, 2×2×2 k-mesh, 4 steps): 54 s on 16 vCPUs (AMD EPYC).", "r²SCAN single point with band energies, 5 runs (10 atoms): from 5 s (98 k-points, bands at 19 k-points) to 13 s (98 k-points, bands at 139 k-points) on 4 vCPUs (AMD EPYC), summing to 38 s.", "r²SCAN single point with band energies (120 atoms, 1 k-point, bands at 13 k-points): 1.9 min on 16 vCPUs (Intel Xeon).", "The learned potential PET-MAD, relaxations of the shaken end members, with the choice of their supercell (120 atoms): 60 s on 4 vCPUs (AMD EPYC).", "HSE06 single point with band energies, 4 runs (10 atoms, bands at 5 k-points): from 11 s (4×4×4 k-mesh) to 14 s (12 k-points) on 16 vCPUs (AMD EPYC), summing to 51 s.", "icet and the learned potential PET-MAD, search for a special quasirandom structure, and its relaxation to start DFT from (120 atoms): 58 s on 4 vCPUs (AMD EPYC).", "r²SCAN+SOC single point with band energies, 2 runs (10 atoms, 12 k-points, bands at 5 k-points): 12 s each on 4 vCPUs (AMD EPYC).", "HSE06 single point with unfolded bands (120 atoms, 1 k-point, bands at 5 k-points): 36 min on 16 vCPUs (AMD EPYC).", "Together these used 11 vCPU-hours.", "Its runs, timed or not, include those on its pure end members."]}}